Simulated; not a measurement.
{"formula": "In2S3", "space_group": "R-3c", "property": "barrier to an ion's migration", "of": {"ion": "In", "charge": 3, "mechanism": "vacancy", "path": "the easiest"}, "method": {"name": "HSE06 in a supercell, on paths from nudged elastic bands in the learned potential PET-MAD", "program": "The DFT code, with UPET 0.3.1 and ASE 3.30 for the paths", "known_error": "In our tests on 21 barriers of charged defects in insulators, nearly all of them vacancies, HSE06 missed the measured one by 0.16 eV on average and was too low in 17, where r²SCAN missed by 0.13 eV; none of those had a charge of over 2, for which supercells err more."}, "notes": ["The barrier is the least energy, above the lowest form of one isolated vacancy, at which the hops that were found join into an endless path. The energy to make the vacancy, its binding to other defects, and zero-point motion are left out.", "The potential's own figures and the size corrections come from structures that the learned potential PET-MAD relaxed and DFT didn't. The potential was trained on r²SCAN, and has no notion of charge.", "Each energy has its own size correction, for the strain between the defect and its periodic copies, which the potential finds in a cell of 320 atoms. By a sum over point charges, the charge's interaction with its copies makes the barrier too low by about 1.0 eV divided by the static permittivity, which wasn't calculated.", "HSE06 samples the supercell's whole zone with one special k-point.", "The limiting hop is that of DFT's path, and needn't be the one that sets the potential's own barrier.", "The search follows a limited number of forms and hops, and can miss a lower path.", "Fixed settings of the search for hops, unless a run says otherwise: BFGS relaxes the defect's forms to 0.015 eV/Å or for 150 steps, whichever comes first. Each hop is first relaxed halfway along, in up to 5 of the roomiest ways past the atoms in between. Only hops that may bear on a barrier, and a few more, get a band, by one of those ways. Another way gets one only if its middle lies below that band's top, so a lower way can be missed. A band starts with 5 to 9 images between its ends, and has springs of 1 eV/Å² and the improved tangent. FIRE moves it to 0.3 eV/Å or for 25 steps, and then, with its top image climbing and looser limits for the others, to 0.04 eV/Å or for 80 steps. A band that passes a resting place is split there. A top image that hasn't settled is then moved on its own, by BFGS. A hop is given up if its ends relax to other places, if over 0.12 eV/Å is left on its top image, or if an atom jumps over 2.2 Å between images. In a larger cell BFGS relaxes each form and saddle to 0.01 eV/Å or for 110 steps, with a saddle kept from moving along its unstable mode, or along its band if none is found. It counts as lost there if its fastest atom's distance to one of its 4 nearest neighbours changes by over 0.3 Å. Any band still running 120 minutes into the search is stopped, and so is any relaxation at 180 minutes.", "Fixed settings of the denser bands in PET-MAD: up to 12 hops that still have no saddle, and may decide the easiest path or the barrier that was asked for, get such bands from two starts, and keep the lower. Those have 7 to 35 images between their ends, whatever number the run has set, and springs of 5 eV/Å². FIRE moves them whole for up to 250 steps, and only then do their top images climb, by BFGS. They are given up 220 minutes into the search, and in this potential the search's other two limits on time are 180 minutes longer than usual.", "Fixed settings of DFT's correction of a hop: it takes up to 10 quasi-Newton steps, which start from the potential's force constants and move no atom over 0.2 Å. They end once the next is predicted to change the energy by under 0.02 eV, or 0.06 after the last that is allowed, and that change is added. A saddle whose first forces reach 0.15 eV/Å (rms) is also tested by a step off it, if any step is left. HSE06 takes its own such steps after the semilocal functional's, from that one's geometry and force constants wherever it has settled the cell.", "The remaining notes are on the crystal's structure and ground state.", "The measured crystal that matches it was made under high pressure, and may be only metastable at normal pressure.", "A real form can lie above another if it is made at high pressure or temperature. DFT can also misrank two forms, as r²SCAN puts rutile above anatase, and hcp Co above bcc."], "structure": {"cell": {"a": 6.6, "c": 17.729}, "sites": [["In", "12c", 0, 0, 0.1456], ["S", "18e", 0.2996, 0, 0.25]], "relaxed_in": "r²SCAN", "starting_structure": "a measured one from the Crystallography Open Database"}, "values": {"barrier_eV": 1.07, "path_crosses_the_crystal": "along c", "hops_calculated_in_DFT": [{"between": "two In sites", "length_Å": 3.7, "direction": "along c", "saddle_above_the_lowest_form_eV": 1.07}, {"between": "two In sites", "length_Å": 4.4, "saddle_above_the_lowest_form_eV": 1.11}, {"between": "two In sites", "length_Å": 3.88, "saddle_above_the_lowest_form_eV": 1.12}], "neighbours_of_the_moving_ion": {"at_the_limiting_saddle": "3 S at 2.35 Å", "nearest_other_atom_there": "S at 3.75 Å", "nearest_S_there_had_they_not_moved": "1.98 Å", "nearest_S_when_it_is_on_its_lattice_site": "6 at 2.57 to 2.71 Å"}, "size_correction_in_the_barrier_eV": -0.15, "by_the_learned_potential_alone": {"barrier_eV": 1.15, "energies_along_the_limiting_hop_without_size_correction_eV": [0.28, 0.6, 1.16, 1.39, 1.12, 0.56, 0.3], "limiting_hop_bows_by_Å": 0.0}}, "ground_state": {"method": "r²SCAN", "program": "dft", "energy_above_hull_meV_per_atom": 21, "magnetic_order": "none"}, "notes_on_the_results": {"notes": ["The supercell has 80 atoms and repeats every 13.2 Å, with the crystal's lattice held. The vacancy is made by removing In³⁺, against a uniform background charge, so no polaron goes with it. A real vacancy may take a lower charge than that. The lattice is r²SCAN's, and HSE06's own could give another barrier. The potential has no notion of charge, so its own energies may be those of another charge.", "As the potential relaxes it, without DFT, the vacancy can rest in several forms. The lowest turned up only along one of the paths, and is split, with one In between two empty sites that lie 5.16 Å apart (that In has 6 S at 2.65 Å and 6 In at 3.82 Å). Another, which is 0.26 eV higher, is on a single site.", "The path also needs 1 other kind of hop, with a lower saddle, which this calculation left to the potential.", "For comparison, r²SCAN by the DFT code puts the limiting saddle 1.16 eV above the same form of the vacancy, with the same correction for the cell's size, where HSE06 has 1.07.", "On the vacancy as r²SCAN had relaxed it, HSE06 found forces of 0.05 eV/Å (rms), and took 1 step, which moved atoms by up to 0.02 Å. On the saddle as r²SCAN had relaxed it, HSE06 found forces of 0.05 eV/Å (rms), and took 1 step, which moved atoms by up to 0.05 Å.", "Of 5 candidate hops, the potential has a finished band for each. With no correction for the cell's size, it has the limiting hop's top at 1.39 eV. The lowest hops that this calculation left to the potential are one of 5.16 Å along c, with its top at 0.70 eV; one of 4.82 Å along ⟨2 −2 1⟩, at 1.89 eV.", "HSE06's barrier was sought only for the easiest path. In the semilocal functional, the easiest path takes 1.16 eV, and joining hops into one network in all three directions takes 1.19 eV, by a calculation that rests partly on structures which only the potential relaxed.", "In the supercell the potential has 1.25 eV for the saddle that limits its own easiest path, and on the same structures, with no atom moved, a second potential, PET-OMat, has 1.19 eV.", "The remaining notes are on the crystal's structure and ground state.", "The crystal lies 21 meV per atom above another structure of this formula, a measured one (COD 4000813) in space group I4_1/amd.", "At its size, the gap in r²SCAN is typically 20 to 40% too narrow, by our tests, and can be under half the real one."]}, "run_times": {"this_property": ["HSE06 single point, 9 runs: from 10 s (10 atoms, 3×3×3 k-mesh) to 1.8 min (79 atoms, 1 k-point, charged cell) on 16 vCPUs (AMD EPYC), summing to 12 min.", "r²SCAN single point, 9 runs: from 7 s (10 atoms, 3×3×3 k-mesh) to 41 s (79 atoms, 1 k-point, charged cell) on 4 vCPUs (AMD EPYC), summing to 5.1 min.", "The learned potential PET-MAD, relaxations and nudged elastic bands for a vacancy's hops, then single points of the smaller cell in PET-OMat (79 atoms, at least 5 paths, minima and saddles relaxed again with 319 atoms): 12 min on 16 vCPUs (AMD EPYC).", "The learned potential PET-MAD, finite-difference Hessian to precondition DFT's steps, 4 runs (79 atoms): 43 to 56 s each on 4 vCPUs (Intel Xeon), summing to 3.3 min.", "Together these used 6.9 vCPU-hours."]}}